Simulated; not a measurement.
{"series": "Pd adatoms on bare faces of compounds and semiconductors", "what_changes": "the substrate", "about": "These values are gathered from the members' own records, and the series may have further members that aren't given here. A pair of members is compared in the methods that have both. The methods disagree on it if two put it in opposite orders, each by more than any stated margin, and it's otherwise too close to tell if one is within that margin. Signs are counted likewise. A percentage is null where the mean size is within the margin. Agreement between methods doesn't show that they're right.", "quantities": [{"quantity": "barrier for hopping, in the easiest direction, in eV", "methods_and_checks": ["Plane-wave PAW in the DFT code. Sites and paths were searched on a learned potential that was corrected to each member's first method, and were converged in every semilocal one, while any hybrid's values are single points. A barrier for hopping is the highest saddle on the lowest route that was found from the adatom's lowest site to a copy of it, less that site's energy. On flat faces, mostly of metals, r²SCAN+rVV10's barriers have a median error of 26% against 87 measurements, which misses our mark of 20%. Only 9 of them weren't on metals."], "members": [{"member": "bare AlN(10-10)", "note": "Its own record lists a doubt.", "r²SCAN+rVV10": 0.486, "rev-vdW-DF2": 0.481, "PBEsol": 0.443, "HSE06": 0.518}, {"member": "bare CoSi₂(111), ending in a Si–Co–Si trilayer", "r²SCAN+rVV10": 1.161, "rev-vdW-DF2": 1.004, "RPBE": 0.897}, {"member": "bare GaAs(110)", "note": "Its own record lists a doubt.", "r²SCAN+rVV10": 0.464, "rev-vdW-DF2": 0.458, "PBEsol": 0.535, "HSE06": 0.445}, {"member": "bare GaN(10-10)", "r²SCAN+rVV10": 0.458, "rev-vdW-DF2": 0.477, "PBEsol": 0.447, "HSE06": 0.515}, {"member": "bare NiAl(110)", "r²SCAN+rVV10": 0.373, "rev-vdW-DF2": 0.341, "RPBE": 0.298}, {"member": "bare NiSi(010), in the setting Pnma, whose b is the shortest axis", "note": "Its own record lists a doubt.", "r²SCAN+rVV10": 0.578, "rev-vdW-DF2": 0.499, "RPBE": 0.425}, {"member": "bare RuAl(110)", "note": "Its own record lists a doubt.", "rev-vdW-DF2": 0.449, "RPBE": 0.422}, {"member": "bare TaC(100)", "r²SCAN+rVV10": 0.325, "rev-vdW-DF2": 0.356, "RPBE": 0.334}, {"member": "bare TiC(100)", "r²SCAN+rVV10": 0.253, "rev-vdW-DF2": 0.244, "RPBE": 0.269}, {"member": "bare TiN(100)", "note": "Its own record lists a doubt.", "r²SCAN+rVV10": 0.205, "rev-vdW-DF2": 0.228, "RPBE": 0.171}, {"member": "bare TiN(111), ending in Ti", "note": "Its own record lists a doubt.", "rev-vdW-DF2": 0.152, "r²SCAN+rVV10": 0.135, "RPBE": 0.115}, {"member": "bare WC(0001), ending in W", "r²SCAN+rVV10": 0.52, "rev-vdW-DF2": 0.481, "RPBE": 0.436}, {"member": "bare ZrN(100)", "note": "Its own record lists a doubt.", "r²SCAN+rVV10": 0.185, "rev-vdW-DF2": 0.153, "RPBE": 0.064}, {"member": "bare anatase TiO₂(101)", "r²SCAN+rVV10": 0.342, "rev-vdW-DF2": 0.381, "PBEsol": 0.594, "HSE06": 0.02}, {"member": "bare cubic TaN(100), distorted", "note": "Its own record lists a doubt, and the adatom is only metastable on the surface.", "rev-vdW-DF2": 0.074, "r²SCAN+rVV10": 0.11}, {"member": "bare monoclinic HfO₂(-111)", "r²SCAN+rVV10": 0.632, "rev-vdW-DF2": 0.541, "PBEsol": 0.647, "HSE06": 0.401}, {"member": "bare monoclinic ZrO₂(-111)", "r²SCAN+rVV10": 0.528, "rev-vdW-DF2": 0.517, "PBEsol": 0.596, "HSE06": 0.393}, {"member": "bare wurtzite ZnO(10-10)", "r²SCAN+rVV10": 0.312, "rev-vdW-DF2": 0.313, "PBEsol": 0.31, "HSE06": 0.412}, {"member": "bare α-Al₂O₃(0001)", "r²SCAN+rVV10": 0.302, "rev-vdW-DF2": 0.25, "PBEsol": 0.29, "HSE06": 0.347}, {"member": "bare α-quartz SiO₂(0001), closed by siloxane bridges", "note": "Its own record lists a doubt.", "r²SCAN+rVV10": 0.036, "rev-vdW-DF2": 0.065, "PBEsol": 0.064, "HSE06": 0.036}, {"member": "bare β-Mo₂N(001)", "note": "Its own record lists a doubt.", "rev-vdW-DF2": 1.315, "r²SCAN+rVV10": 1.311, "RPBE": 1.234}, {"member": "bare β-Si₃N₄(0001)", "r²SCAN+rVV10": 2.177, "rev-vdW-DF2": 2.003, "PBEsol": 2.266, "HSE06": 1.99}, {"member": "bare θ-TaN(0001), ending in Ta", "note": "Its own record lists a doubt.", "rev-vdW-DF2": 0.4, "r²SCAN+rVV10": 0.395, "RPBE": 0.346}]}, {"quantity": "barrier for hopping, in any other direction, in eV", "methods_and_checks": ["Plane-wave PAW in the DFT code. Sites and paths were searched on a learned potential that was corrected to each member's first method, and were converged in every semilocal one, while any hybrid's values are single points. A barrier for hopping is the highest saddle on the lowest route that was found from the adatom's lowest site to a copy of it, less that site's energy. On flat faces, mostly of metals, r²SCAN+rVV10's barriers have a median error of 26% against 87 measurements, which misses our mark of 20%. Only 9 of them weren't on metals."], "members": [{"member": "bare AlN(10-10)", "note": "Its own record lists a doubt.", "r²SCAN+rVV10": 0.813, "rev-vdW-DF2": 0.8, "PBEsol": 0.847, "HSE06": 0.781}, {"member": "bare GaAs(110)", "note": "Its own record lists a doubt.", "r²SCAN+rVV10": 1.082, "rev-vdW-DF2": 1.021, "PBEsol": 1.0, "HSE06": 1.165}, {"member": "bare GaN(10-10)", "r²SCAN+rVV10": 0.693, "rev-vdW-DF2": 0.732, "PBEsol": 0.734, "HSE06": 0.702}, {"member": "bare NiSi(010), in the setting Pnma, whose b is the shortest axis", "note": "Its own record lists a doubt.", "r²SCAN+rVV10": 1.806, "rev-vdW-DF2": 1.639, "RPBE": 1.479}, {"member": "bare anatase TiO₂(101)", "r²SCAN+rVV10": 0.435, "rev-vdW-DF2": 0.447, "PBEsol": 0.673, "HSE06": 0.02}, {"member": "bare cubic TaN(100), distorted", "note": "Its own record lists a doubt, and the adatom is only metastable on the surface.", "rev-vdW-DF2": 0.233, "r²SCAN+rVV10": 0.299}, {"member": "bare monoclinic ZrO₂(-111)", "r²SCAN+rVV10": 0.645, "rev-vdW-DF2": 0.557, "PBEsol": 0.676, "HSE06": 0.397}, {"member": "bare tetragonal W₂N(001), of the β-Mo₂N type", "note": "Its own record lists a doubt.", "rev-vdW-DF2": 1.435, "r²SCAN+rVV10": 1.428, "RPBE": 1.331}, {"member": "bare wurtzite ZnO(10-10)", "r²SCAN+rVV10": 0.556, "rev-vdW-DF2": 0.579, "PBEsol": 0.578, "HSE06": 0.553}, {"member": "bare β-Mo₂N(001)", "note": "Its own record lists a doubt.", "rev-vdW-DF2": 1.334, "r²SCAN+rVV10": 1.325, "RPBE": 1.258}], "agreement": {"margin": 0.02, "all methods": {"on_each_member's_sign": {"agree": 9, "disagree": 0, "too_close_to_tell": 1}, "on_each_pair's_order": {"agree": 42, "disagree": 2, "too_close_to_tell": 1}}, "rev-vdW-DF2 against r²SCAN+rVV10": {"on_each_member's_sign": {"agree": 10, "disagree": 0}, "on_each_pair's_order": {"agree": 44, "disagree": 1}, "mean_difference": -0.0305, "mean_absolute_difference_as_percent_of_the_mean_size": 5.3, "mean_absolute_difference_in_changes_between_members_as_percent_of_their_mean_size": 12.6}, "PBEsol against r²SCAN+rVV10": {"on_each_member's_sign": {"agree": 6, "disagree": 0}, "on_each_pair's_order": {"agree": 13, "disagree": 1, "too_close_to_tell": 1}, "mean_difference": 0.0473, "mean_absolute_difference_as_percent_of_the_mean_size": 10.6, "mean_absolute_difference_in_changes_between_members_as_percent_of_their_mean_size": 40.9}, "HSE06 against r²SCAN+rVV10": {"on_each_member's_sign": {"agree": 5, "disagree": 0, "too_close_to_tell": 1}, "on_each_pair's_order": {"agree": 14, "disagree": 1}, "mean_difference": -0.101, "mean_absolute_difference_as_percent_of_the_mean_size": 18.7, "mean_absolute_difference_in_changes_between_members_as_percent_of_their_mean_size": 81.2}, "RPBE against r²SCAN+rVV10": {"on_each_member's_sign": {"agree": 3, "disagree": 0}, "on_each_pair's_order": {"agree": 3, "disagree": 0}, "mean_difference": -0.164, "mean_absolute_difference_as_percent_of_the_mean_size": 10.8, "mean_absolute_difference_in_changes_between_members_as_percent_of_their_mean_size": 54.1}}}, {"quantity": "adsorption energy, in eV", "methods_and_checks": ["Plane-wave PAW in the DFT code. Sites and paths were searched on a learned potential that was corrected to each member's first method, and were converged in every semilocal one, while any hybrid's values are single points. An adsorption energy is from the clean slab and the free atom, and is negative where the atom binds. Against 26 measured adsorption energies of metal atoms, nearly all on metals, r²SCAN+rVV10's median error is 26% (0.53 eV; always guessing the measured median gives 15%), and it binds too strongly in 21. That misses our mark of 10%."], "members": [{"member": "bare AlN(10-10)", "note": "Its own record lists a doubt.", "r²SCAN+rVV10": -3.053, "rev-vdW-DF2": -2.834, "PBEsol": -3.061, "HSE06+D3(BJ)": -2.732}, {"member": "bare C54-TiSi₂(001)", "note": "Its own record lists a doubt, and the adatom is only metastable on the surface. A rearranged structure has an adsorption energy of -6.09 eV in r²SCAN+rVV10.", "r²SCAN+rVV10": -5.014, "rev-vdW-DF2": -4.644, "RPBE": -3.872}, {"member": "bare CoSi₂(111), ending in a Si–Co–Si trilayer", "r²SCAN+rVV10": -5.428, "rev-vdW-DF2": -4.874, "RPBE": -4.145}, {"member": "bare GaAs(110)", "note": "Its own record lists a doubt.", "r²SCAN+rVV10": -3.93, "rev-vdW-DF2": -3.582, "PBEsol": -4.16, "HSE06+D3(BJ)": -3.502}, {"member": "bare GaN(10-10)", "r²SCAN+rVV10": -2.952, "rev-vdW-DF2": -2.71, "PBEsol": -2.878, "HSE06+D3(BJ)": -2.517}, {"member": "bare Ge(100), with buckled dimers (p(2×2))", "note": "Its own record lists a doubt, and the adatom is only metastable on the surface. A rearranged structure has an adsorption energy of -4.48 eV in r²SCAN+rVV10.", "r²SCAN+rVV10": -3.781, "rev-vdW-DF2": -3.522, "PBEsol": -3.976, "HSE06+D3(BJ)": -3.259}, {"member": "bare InAs(110)", "note": "Its own record lists a doubt, and the adatom is only metastable on the surface. A rearranged structure has an adsorption energy of -3.98 eV in r²SCAN+rVV10.", "r²SCAN+rVV10": -3.697, "rev-vdW-DF2": -3.366, "PBEsol": -3.917, "HSE06+D3(BJ)": -3.202}, {"member": "bare InP(110)", "note": "Its own record lists a doubt, and the adatom is only metastable on the surface. A rearranged structure has an adsorption energy of -3.89 eV in r²SCAN+rVV10.", "r²SCAN+rVV10": -3.771, "rev-vdW-DF2": -3.465, "PBEsol": -4.014, "HSE06+D3(BJ)": -3.261}, {"member": "bare NiAl(110)", "r²SCAN+rVV10": -4.218, "rev-vdW-DF2": -3.886, "RPBE": -3.187}, {"member": "bare NiSi(010), in the setting Pnma, whose b is the shortest axis", "note": "Its own record lists a doubt.", "r²SCAN+rVV10": -5.341, "rev-vdW-DF2": -4.859, "RPBE": -4.034}, {"member": "bare RuAl(110)", "note": "Its own record lists a doubt.", "rev-vdW-DF2": -3.962, "r²SCAN+rVV10": -4.305, "RPBE": -3.261}, {"member": "bare Si(100), with buckled dimers (p(2×2))", "note": "Its own record lists a doubt, and the adatom is only metastable on the surface. A rearranged structure has an adsorption energy of -5.01 eV in r²SCAN+rVV10.", "r²SCAN+rVV10": -4.341, "rev-vdW-DF2": -3.888, "PBEsol": -4.611, "HSE06+D3(BJ)": -3.852}, {"member": "bare TaC(100)", "r²SCAN+rVV10": -3.649, "rev-vdW-DF2": -3.45, "RPBE": -2.668}, {"member": "bare TiC(100)", "r²SCAN+rVV10": -3.519, "rev-vdW-DF2": -3.3, "RPBE": -2.542}, {"member": "bare TiN(100)", "note": "Its own record lists a doubt.", "r²SCAN+rVV10": -2.822, "rev-vdW-DF2": -2.635, "RPBE": -1.839}, {"member": "bare TiN(111), ending in Ti", "note": "Its own record lists a doubt.", "rev-vdW-DF2": -4.763, "r²SCAN+rVV10": -5.008, "RPBE": -3.991}, {"member": "bare WC(0001), ending in W", "r²SCAN+rVV10": -4.864, "rev-vdW-DF2": -4.565, "RPBE": -3.788}, {"member": "bare ZrN(100)", "note": "Its own record lists a doubt.", "r²SCAN+rVV10": -3.478, "rev-vdW-DF2": -3.145, "RPBE": -2.385}, {"member": "bare anatase TiO₂(101)", "r²SCAN+rVV10": -2.101, "rev-vdW-DF2": -1.833, "PBEsol": -2.261, "HSE06+D3(BJ)": -1.398}, {"member": "bare cubic TaN(100), distorted", "note": "Its own record lists a doubt, and the adatom is only metastable on the surface.", "rev-vdW-DF2": -3.119, "r²SCAN+rVV10": -3.336}, {"member": "bare monoclinic HfO₂(-111)", "r²SCAN+rVV10": -2.379, "rev-vdW-DF2": -2.05, "PBEsol": -2.31, "HSE06+D3(BJ)": -1.914}, {"member": "bare monoclinic ZrO₂(-111)", "r²SCAN+rVV10": -2.385, "rev-vdW-DF2": -2.074, "PBEsol": -2.344, "HSE06+D3(BJ)": -1.916}, {"member": "bare tetragonal W₂N(001), of the β-Mo₂N type", "note": "Its own record lists a doubt.", "rev-vdW-DF2": -4.521, "r²SCAN+rVV10": -4.803, "RPBE": -3.702}, {"member": "bare wurtzite ZnO(10-10)", "r²SCAN+rVV10": -2.223, "rev-vdW-DF2": -1.958, "PBEsol": -2.066, "HSE06+D3(BJ)": -1.755}, {"member": "bare α-Al₂O₃(0001)", "r²SCAN+rVV10": -1.839, "rev-vdW-DF2": -1.611, "PBEsol": -1.703, "HSE06+D3(BJ)": -1.544}, {"member": "bare α-quartz SiO₂(0001), closed by siloxane bridges", "note": "Its own record lists a doubt.", "r²SCAN+rVV10": -0.575, "rev-vdW-DF2": -0.418, "PBEsol": -0.511, "HSE06+D3(BJ)": -0.405}, {"member": "bare β-Mo₂N(001)", "note": "Its own record lists a doubt.", "rev-vdW-DF2": -4.179, "r²SCAN+rVV10": -4.391, "RPBE": -3.332}, {"member": "bare β-Si₃N₄(0001)", "r²SCAN+rVV10": -4.34, "rev-vdW-DF2": -4.049, "PBEsol": -4.519, "HSE06+D3(BJ)": -3.753}, {"member": "bare θ-TaN(0001), ending in Ta", "note": "Its own record lists a doubt.", "rev-vdW-DF2": -5.08, "r²SCAN+rVV10": -5.385, "RPBE": -4.337}], "agreement": {"margin": 0.02, "all methods": {"on_each_member's_sign": {"agree": 29, "disagree": 0}, "on_each_pair's_order": {"agree": 394, "disagree": 7, "too_close_to_tell": 5}}, "rev-vdW-DF2 against r²SCAN+rVV10": {"on_each_member's_sign": {"agree": 29, "disagree": 0}, "on_each_pair's_order": {"agree": 396, "disagree": 3, "too_close_to_tell": 7}, "mean_difference": 0.296, "mean_absolute_difference_as_percent_of_the_mean_size": 8.0, "mean_absolute_difference_in_changes_between_members_as_percent_of_their_mean_size": 7.1}, "PBEsol against r²SCAN+rVV10": {"on_each_member's_sign": {"agree": 14, "disagree": 0}, "on_each_pair's_order": {"agree": 87, "disagree": 1, "too_close_to_tell": 3}, "mean_difference": -0.0689, "mean_absolute_difference_as_percent_of_the_mean_size": 4.9, "mean_absolute_difference_in_changes_between_members_as_percent_of_their_mean_size": 14.4}, "HSE06+D3(BJ) against r²SCAN+rVV10": {"on_each_member's_sign": {"agree": 14, "disagree": 0}, "on_each_pair's_order": {"agree": 87, "disagree": 1, "too_close_to_tell": 3}, "mean_difference": 0.454, "mean_absolute_difference_as_percent_of_the_mean_size": 15.4, "mean_absolute_difference_in_changes_between_members_as_percent_of_their_mean_size": 11.2}, "RPBE against r²SCAN+rVV10": {"on_each_member's_sign": {"agree": 14, "disagree": 0}, "on_each_pair's_order": {"agree": 89, "disagree": 1, "too_close_to_tell": 1}, "mean_difference": 1.08, "mean_absolute_difference_as_percent_of_the_mean_size": 24.3, "mean_absolute_difference_in_changes_between_members_as_percent_of_their_mean_size": 11.6}}}]}